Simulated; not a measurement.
{"property": "XPS core-level shifts at a defect", "host": "In₀.₅Ga₀.₅As, with In and Ga in alternate (001) planes (the real alloy is mostly random)", "formula": "InGaAs2", "space_group": "P-4m2", "defect": "Si on a site of In next to an interstitial H", "symbol": "Si_In–H_i(0)", "charge": 0, "series": ["Core-level shifts of Si in In₀.₅Ga₀.₅As, with In and Ga in alternate (001) planes (the real alloy is mostly random)", "Core-level shifts of the host's atoms around a guest on a site of In next to an interstitial H in In₀.₅Ga₀.₅As, with In and Ga in alternate (001) planes (the real alloy is mostly random)"], "method": "Every value is calculated by DFT, and not measured, in the plane-wave PAW program VASP 6.6.1. The cell has 216 sites, on a lattice from r²SCAN in our DFT code, with one mean-value k-point, a cutoff of 410 eV, a finer grid for the density than usual and the PAW files As_GW, Ga_GW, H, In and Si_GW. The start is the lowest state of this charge in an earlier search of many sites, shapes and spins, in r²SCAN and HSE06. Its relaxation is in the meta-GGA r²SCAN, as a closed shell. That state's bonds, charges and core levels are used to choose at most three atoms, within 5.5 Å of the defect. On that structure, r²SCAN, the screened hybrid HSE06 and the GGA PBEsol give each one's binding energy as the difference of two total energies (ΔSCF), without and with a whole core hole. Its electron leaves the cell, the valence electrons relax, and the atoms and the other core electrons are held. The hole has no spin, and there is no spin–orbit coupling. Such an energy holds a constant of the PAW file, so only its shift is given, from a reference in the same supercell. Our own code aligns each cell with the perfect one by its far atoms' core levels, and takes out the potential of a charged defect's images, as Kumagai and Oba's point charges (Phys. Rev. B 89, 195205) in the crystal's calculated static permittivity. Bader charges are from critic2, with the smooth valence density summed in the whole density's basins, so they can differ from all-electron ones. The warm-ups start from neutral atoms' density, which in a charged cell draws a harmless warning from VASP's mixer (BRMIX).", "definitions": "A positive shift is to a higher binding energy. It's that between two peaks of one sample, with one Fermi level, in the limit of few defects. A defect that moves the Fermi level also moves all the peaks together, which isn't counted. A charged defect's own potential is counted, with no screening by free carriers or by a nearby defect of the other sign. The initial-state part is from the Kohn–Sham core level in the ground state, and the screening part is the rest, which is negative where the electrons screen the hole better than at the reference. The final state is the one that an SCF with a closed shell reached, and there are no satellites, widths or intensities. Few atoms lie beside a dilute defect, so a shift doesn't show that its peak could be seen. A small v is a vacancy.", "lab_check": "This method missed its lab check, whose mark was a mean miss of 25%. On 36 shifts of a host's atom with one or two known bonds changed, r²SCAN's mean miss was 0.63 eV, or 56% of the measured shifts' mean size (59% in HSE06 and 52% in PBEsol). Of the 34 that were measured at 0.3 eV or more, it gave 33 the right sign and 1 almost no shift, but it gave the smaller shift of Si–H in silicon the wrong sign. All are lines of O, C, Si, Ge or As, so no metal's line was checked, and none was measured at a lone defect in a bulk crystal. They are of the same bond at a surface, at an interface or in a film, where its strain, screening and charge differ. Our shift was too large in 13 of the 14 where our defect was charged (mostly O–H), and too small in 15 of the 22 where it was neutral. On 6 shifts between two forms of a guest, mostly in heavily doped or implanted samples, r²SCAN's mean miss was 2.55 eV (89%), with every sign right. Most of that miss is from two shifts in SiO₂ between forms of opposite charge, which it made about 2.5 times too large.", "known_error": "In our tests in r²SCAN, a cell about twice as large moved 35 shifts at 16 charged defects by a mean 0.02 eV (1.5% of their mean size) and at most 0.08, and 12 shifts at 6 neutral ones by a mean 0.04 eV (6%) and at most 0.15, at a deep defect in silicon. A cutoff of 600 eV with harder PAW files for the light elements moved 20 shifts by a mean 0.01 eV (0.7%). Like atoms' core levels in the perfect cells differ by up to 0.04 eV, and mostly by under 0.01, so a shift of under 0.1 eV means little. Searching 61 defects again, with three times the random moves, found a lower state at 7 of their 183 stable charges (4%).", "notes": ["H has no core level.", "With one k-point, atoms that should be alike beside a deep defect in silicon can differ in their places and shifts, and the most shifted of them is the one given. This host's narrow gap probably gives it the same error.", "In our tests on a few gas molecules, the frozen core of this PAW file for Si made Si 2p shifts about 10% larger than all-electron ΔSCF's in PySCF with bonds to F or Cl, and about 20% with bonds to O.", "This PAW file for As freezes the shallow 3d shell that holds the hole, which can put its shifts off, above all beside O or F. "], "lines": [{"line": "Si 2p", "atom": "Si1", "which": "the defect's own Si", "neighbours_in_r²SCAN": "1 H at 1.52 Å and 4 As at 2.39 to 2.91 Å", "Bader_charge_in_r²SCAN_e": 1.5, "against": "the line of Si_Ga(+1) in the same crystal", "shift_eV": {"r²SCAN": -0.78, "HSE06": -0.77, "PBEsol": -0.75}, "agreement_between_methods": "The three methods agree on the sign. They span 0.03 eV, or 4% of their mean size.", "parts_in_r²SCAN_eV": {"initial_state": -0.85, "screening": 0.07}, "alignment_and_images_included_in_r²SCAN_eV": -0.16, "reference_sites_in_r²SCAN": [{"neighbours": "4 As at 2.40 Å", "Bader_charge_e": 1.15}]}, {"line": "As 3d", "atom": "As3", "which": "the As whose bonds the defect changes most, or one of several such, which is on or near a site of its own, 2.4 Å from the nearest part of the defect", "neighbours_in_r²SCAN": "1 Si at 2.39 Å, 2 Ga at 2.51 to 2.52 Å and 1 In at 2.65 Å", "Bader_charge_in_r²SCAN_e": -0.76, "against": "the line of As in the perfect crystal", "shift_eV": {"r²SCAN": 0.26, "HSE06": 0.26, "PBEsol": 0.23}, "agreement_between_methods": "The three methods agree on the sign. They span 0.03 eV, or 12% of their mean size.", "parts_in_r²SCAN_eV": {"initial_state": 0.26, "screening": 0.0}, "alignment_and_images_included_in_r²SCAN_eV": -0.01, "reference_sites_in_r²SCAN": [{"neighbours": "2 Ga at 2.48 Å and 2 In at 2.63 Å", "Bader_charge_e": -0.69}]}], "structure_in_r²SCAN": {"shape": "One Si lies 0.68 Å from a 4-fold site of In, with 1 H at 1.52 Å and 4 As at 2.39 to 2.91 Å. One H lies between the sites, with 1 Si at 1.52 Å, 1 In at 2.62 Å, 2 Ga at 2.70 Å and 4 As at 2.76 to 3.08 Å. Those two atoms are 1.52 Å apart.", "largest_force_eV_per_Å": 0.03, "triplet_above_the_closed_shell_at_this_structure_and_k_point_eV": 1.19, "nearest_and_most_shifted_atoms": {"columns": "atom, x, y and z (Å from the defect's middle), Bader charge (e), and initial-state shift (eV; As 3d, Ga 2p, In 3d and Si 2p) from its own site in the perfect crystal, or for one of the defect's own atoms from its reference. The initial-state shifts of Ga and In are rough here, with the d shell frozen, which has moved them by up to 0.6 eV, or more than their size", "rows": ["Si1 0.000 0.637 0.417 +1.50 -0.85", "H2 0.000 -0.636 -0.417 -0.68 –", "As3 -2.015 1.227 -0.729 -0.76 +0.26", "As4 2.015 1.227 -0.729 -0.76 +0.26", "As5 0.000 -0.789 2.377 -0.74 +0.22", "In6 0.000 -2.939 0.833 +0.73 -0.03", "Ga7 2.073 -0.862 -2.125 +0.69 +0.02", "Ga8 -2.073 -0.862 -2.125 +0.69 +0.02", "As9 0.000 2.941 2.189 -0.63 -0.13", "As10 0.000 -0.864 -3.487 -0.69 +0.00", "As11 2.074 -2.952 -0.784 -0.69 -0.02", "As12 -2.074 -2.952 -0.784 -0.69 -0.02", "In13 4.138 1.224 0.862 +0.71 +0.07", "In14 -4.137 1.224 0.862 +0.71 +0.07", "Ga15 2.091 -0.823 3.777 +0.68 +0.07", "Ga16 -2.090 -0.823 3.777 +0.68 +0.07", "Ga17 -2.044 3.327 -2.114 +0.68 +0.07", "Ga18 2.044 3.327 -2.114 +0.68 +0.07"]}, "references": {"Si_Ga(+1)": "One Si lies on a 4-fold site of Ga, with 4 As at 2.40 Å."}, "primitive_cell_Å": ["4.1530 0.0000 0.0000", "0.0000 4.1530 0.0000", "0.0000 0.0000 5.9224"], "supercell_matrix": [[3, -3, 0], [3, 3, 0], [0, 0, 3]], "nearest_image_Å": 17.6}, "run_times": ["r²SCAN relaxation in VASP, with core levels and a triplet's single point, 2 runs (216 to 217 atoms): 2,156 to 2,240 s each on 16 vCPUs (AMD EPYC).", "r²SCAN relaxation of the perfect cell in VASP, with core levels (216 atoms): 1,506 s on 16 vCPUs (AMD EPYC).", "r²SCAN single point in VASP, and its Bader charges in critic2, 3 runs (216 to 217 atoms): 845 to 1,067 s each on 16 vCPUs (AMD EPYC, Intel Xeon).", "r²SCAN single points without a core hole and with each, in VASP, from a semilocal warm-up, 3 runs (216 to 217 atoms): 1,099 to 1,509 s each on 16 vCPUs (AMD EPYC).", "HSE06 single point without a core hole, in VASP, from a semilocal warm-up, 3 runs (216 to 217 atoms): 2,201 to 3,449 s each on 16 vCPUs (AMD EPYC).", "HSE06 single point with a core hole, in VASP, from a semilocal warm-up, 4 runs (216 to 217 atoms): 2,481 to 3,336 s each on 16 vCPUs (AMD EPYC).", "PBEsol single points without a core hole and with each, in VASP, from a semilocal warm-up, 3 runs (216 to 217 atoms): 730 to 1,661 s each on 16 vCPUs (AMD EPYC).", "PBEsol single point without a core hole, in VASP, from a semilocal warm-up (216 atoms): 262 s on 16 vCPUs (AMD EPYC)."]}